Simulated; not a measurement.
{"formula": "NiZn8Ga2", "space_group": "C2/m", "property": "Bader charges", "method": {"name": "r²SCAN, with Bader's analysis of the density", "program": "our DFT code", "known_error": "In our tests on over 100 crystals, our DFT code's and VASP's mean charges of an element differed by 0.01 e in the median, and by about 0.3 e at most, in perchlorates, where our DFT code's match a calculation with all the electrons."}, "notes": ["Sites are numbered by element in the order of the structure's list, and are given only where an element's atoms differ by 0.05 e or more.", "A Bader charge is not an oxidation state: in a salt it's usually smaller, and in an alloy it also counts how the atoms share the space.", "Our own script averages the atoms' charges, and gives any maximum of the density on a bond between two like atoms of a non-metal or metalloid to those atoms.", "Electrons between the atoms, as in an electride, count as an atom's unless the density has a maximum there."], "caution": "The crystal's structure or ground state is in some doubt; see the notes after the results.", "values": {"mean_charges_e": {"Ni": -0.46, "Zn": 0.09, "Ga": -0.12}, "charges_of_unlike_sites_e": {"Zn1": 0.12, "Zn2": 0.18, "Zn3": -0.06, "Zn4": 0.11}, "mean_basin_volumes_Å3": {"Ni": 13.7, "Zn": 14.6, "Ga": 17.5}}, "structure": {"cell": {"a": 16.997, "b": 4.2, "c": 4.794, "beta": 104.89}, "sites": [["Ni", "2a", 0, 0, 0], ["Zn", "4i", 0.0772, 0, 0.6183], ["Zn", "4i", 0.1457, 0, 0.1724], ["Zn", "4i", 0.2493, 0, 0.8438], ["Zn", "4i", 0.4794, 0, 0.7369], ["Ga", "4i", 0.3251, 0, 0.4362]], "relaxed_in": "r²SCAN", "starting_structure": "a calculated one from the Alexandria database"}, "ground_state": {"method": "r²SCAN", "program": "our DFT code", "energy_above_hull_meV_per_atom": 92, "magnetic_order": "none"}, "notes_on_the_results": {"notes": ["The remaining notes are on the crystal's structure and ground state.", "Started from a learned potential's guess instead, DFT relaxes the crystal into another form, with space group C2/m and 14.76 Å³ per atom, which is 16 meV per atom lower, and which the energy above the hull doesn't count."]}, "run_times": {"this_property": ["Our DFT code, r²SCAN single point with Bader charges (11 atoms, 576 k-points): 13 s on 16 vCPUs (AMD EPYC)."]}}